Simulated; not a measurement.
{"formula": "Cs2Tl2SnBr6", "space_group": "C2/m", "property": "band gap", "method": {"name": "HSE06, without phonons or spin–orbit coupling, but for the values that name the coupling", "program": "dft", "known_error": "In our tests on ten halides of Tl or Pb, HSE06 without spin–orbit coupling missed the measured gap by 0.3 eV on average, either way."}, "notes": ["HSE06's band edges were sought on its k-mesh, at points where the ground state's bands lie at or near their edges, and where its own levels pointed to a narrower gap. So a place that symmetry doesn't fix is usually taken from those bands, and is only rough.", "The change that spin–orbit coupling makes to the gap is from HSE06 made self-consistent with it.", "In our tests on five halides of Tl or Pb, HSE06's gap with the coupling was 0.4 to 1.0 eV narrower than the measured one.", "Coordinates of k are in the reciprocal axes of the conventional cell."], "values": {"band_gap_eV": 3.24, "gap_type": "indirect, but nearly direct", "valence_top_at": "near k = (0, 0.67, 0)", "conduction_bottom_at": "zone-boundary point k = (0, 1, 0)", "least_direct_gap_eV": 3.27, "least_direct_gap_at": "zone-boundary point k = (0, 1, 0)", "band_gap_with_spin_orbit_eV": 3.0, "least_direct_gap_with_spin_orbit_eV": 3.02}, "structure": {"cell": {"a": 9.081, "b": 14.183, "c": 7.344, "beta": 112.31}, "sites": [["Cs", "4g", 0, 0.346, 0], ["Tl", "4h", 0, 0.1826, 0.5], ["Sn", "2a", 0, 0, 0], ["Br", "4i", 0.1845, 0, 0.7406], ["Br", "8j", 0.2248, 0.1476, 0.2472]], "relaxed_in": "r²SCAN+rVV10", "starting_structure": "a calculated one from the Alexandria database"}, "ground_state": {"method": "r²SCAN+rVV10", "program": "dft", "energy_above_hull_meV_per_atom": 65, "band_gap_eV": 2.79, "band_gap_with_spin_orbit_eV": 2.54, "magnetic_order": "none"}, "notes_on_the_results": {"notes": ["At their nearest, the two edges' k-points lie 0.15 Å⁻¹ apart."]}, "run_times": {"this_property": ["HSE06 single point with band energies, 2 runs (11 atoms): 15 s (12 k-points, bands at 1 k-point) and 37 s (3×3×3 k-mesh, bands at 6 k-points) on 16 vCPUs (Intel Xeon).", "HSE06+SOC single point with band energies (11 atoms, 12 k-points, bands at 1 k-point): 65 s on 16 vCPUs (Intel Xeon).", "Together these used 31 vCPU-minutes."]}}